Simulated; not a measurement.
{"formula": "W2MoSe4S2", "space_group": "P3m1", "property": "spin–orbit splittings at the band edges", "method": {"name": "r²SCAN with spin–orbit coupling", "program": "The DFT code for the states' shares on the atoms", "known_error": "In our tests on 11 semiconductors with no atom heavier than tellurium, r²SCAN's split-off energies were typically 5% under the measured ones (in Carrier and Wei, arXiv:cond-mat/0403409), while its gaps are usually too narrow, and its spin splittings have had only one test against measurement (Sakano et al., arXiv:1205.3005)."}, "notes": ["The bands, and so the gap, were made self-consistent with spin–orbit coupling, with no atom moved.", "The remaining notes are on the crystal's structure and ground state.", "With spin–orbit coupling a gap in r²SCAN+rVV10 is usually too narrow, so it needn't be nearer the real one than the gap without."], "caution": "The crystal's structure or ground state is in some doubt; see the notes after the results.", "values": {"r²SCAN_gap_without_the_coupling_eV": 0.77, "r²SCAN_gap_with_the_coupling_eV": 0.63, "valence_top_at": "H", "conduction_bottom_at": "H", "valence_spin_splitting_meV": 470, "conduction_spin_splitting_meV": 18}, "structure": {"cell": {"a": 3.254, "c": 19.984}, "sites": [["W", "1a", 0, 0, 0], ["W", "1b", "1/3", "2/3", 0.32], ["Mo", "1a", 0, 0, 0.6505], ["Se", "1a", 0, 0, 0.2358], ["Se", "1a", 0, 0, 0.4042], ["Se", "1b", "1/3", "2/3", 0.5667], ["Se", "1b", "1/3", "2/3", 0.7344], ["S", "1b", "1/3", "2/3", 0.0768], ["S", "1b", "1/3", "2/3", 0.9232]], "relaxed_in": "r²SCAN+rVV10", "starting_structure": "a calculated one from the Alexandria database"}, "ground_state": {"method": "r²SCAN+rVV10", "program": "dft", "energy_above_hull_meV_per_atom": 21, "magnetic_order": "none"}, "notes_on_the_results": {"notes": ["Without the coupling, neither edge is a threefold level that lies clear of the other bands, so no split-off energy is given.", "Spins at the valence edge: the band's two branches lie 471 meV apart, with their spins along [0 0 1]. The second branch is taken as the nearest level with an opposed spin that has over half in common with the edge (here 89%). That is the sum, over the atoms, of the smaller of the two states' shares on each, from a further run that projected them on atomic orbitals. A nearer level with an opposed spin lies 306 meV lower than the edge, but has only 12% in common with it by their shares on the atoms, and so is taken as another band's. The splitting includes any repulsion from that band. The edge is a valley away from the k-points at which time reversal makes them meet, so it has no linear coefficient.", "Spins at the conduction edge: the band's two branches lie 18 meV apart, with their spins along [0 0 1]. The edge is a valley away from the k-points at which time reversal makes them meet, so it has no linear coefficient.", "The remaining notes are on the crystal's structure and ground state.", "At its size, the gap in r²SCAN+rVV10 is typically 20 to 40% too narrow, by our tests, and can be under half the real one."]}, "run_times": {"this_property": ["r²SCAN single point, 2 runs (9 atoms): 11 s (98 k-points) and 17 s (288 k-points) on 4 vCPUs (AMD EPYC).", "r²SCAN single point with band energies, 3 runs (9 atoms, 144 k-points): from 11 s (bands at 9 k-points) to 30 s (bands at 105 k-points) on 4 vCPUs (AMD EPYC), summing to 59 s.", "r²SCAN+SOC single point with band energies (9 atoms, 144 k-points, with a search for the band edges over many further k-points): 36 s on 16 vCPUs (AMD EPYC).", "r²SCAN+SOC single point with band energies (9 atoms, 144 k-points, bands at 3 k-points): 94 s on 4 vCPUs (Intel Xeon).", "Together these used 22 vCPU-minutes."]}}